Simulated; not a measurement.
{"formula": "Pt2TeSe3", "space_group": "C2/m", "property": "effective masses", "method": {"name": "r²SCAN+rVV10 without spin–orbit coupling or phonons, as the bare bands' conductivity masses, averaged over each edge's carriers at 300 K", "program": "The DFT code and BoltzTraP2 26.3.1"}, "notes": ["The layers lie in the bc plane.", "A carrier's mass is the harmonic mean over directions.", "The distance to the next band is the least at one k-point, among the states within 0.1 eV of the edge.", "Spin–orbit coupling on its heavy atoms can change the masses markedly.", "Coordinates of k are in the reciprocal axes of the conventional cell.", "The remaining notes are on the crystal's structure and ground state.", "Without spin–orbit coupling, a narrow gap in r²SCAN+rVV10 of a compound of Sb, Te, Hg or Tl can be too wide as well as too narrow."], "caution": "Some of these results are doubtful; see the notes after them.", "values": {"electron_mass_mₑ": 0.51, "electron_masses_by_direction_mₑ": {"along b": 0.31, "at 14° from c": 0.51, "at 14° from the normal to the bc plane": 1.3}, "electron_mass_within_layers_mₑ": 0.39, "electron_density_of_states_mass_mₑ": 1.1, "effective_density_of_conduction_states_at_300_K_per_cm3": 2.9e+19, "conduction_bottom_at": "near k = (0.97, 0.27, −0.51)", "distance_to_the_next_conduction_band_eV": 0.37, "hole_mass_mₑ": 0.85, "hole_masses_by_direction_mₑ": {"at 18° from a": 0.48, "at 18° from the normal to the ab plane": 1.3, "along b": 1.4}, "hole_mass_within_layers_mₑ": 0.82, "hole_density_of_states_mass_mₑ": 2.1, "effective_density_of_valence_states_at_300_K_per_cm3": 7.5e+19, "valence_top_at": "near k = (0.22, 0.04, −0.33)", "distance_to_the_next_valence_band_eV": 0.28}, "structure": {"cell": {"a": 15.853, "b": 3.764, "c": 13, "beta": 131.43}, "sites": [["Pt", "4i", 0.2456, 0, 0.1201], ["Pt", "4i", 0.253, 0, 0.6249], ["Te", "4i", 0.1233, 0, 0.1916], ["Se", "4i", 0.1472, 0, 0.7079], ["Se", "4i", 0.362, 0, 0.5468], ["Se", "4i", 0.3615, 0, 0.0506]], "relaxed_in": "r²SCAN+rVV10", "starting_structure": "a calculated one from the Alexandria database"}, "ground_state": {"method": "r²SCAN+rVV10", "program": "dft", "energy_above_hull_meV_per_atom": 34, "magnetic_order": "none"}, "notes_on_the_results": {"notes": ["The gap of these bands, 0.11 eV, is well under HSE06's with spin–orbit coupling, 0.31, so their edges may be other states than the real ones, or have other shapes."], "on_the_method": {"known_error": "These bands' gap is far from HSE06's, which our tests don't cover, and a light band's mass can then be off by a factor of two or more."}}, "run_times": {"this_property": ["r²SCAN+rVV10 single point with band energies, 5 runs (12 atoms, 80 k-points): from 10 s (bands at 64 k-points) to 31 s (bands at 320 k-points) on 16 vCPUs (AMD EPYC), summing to 1.9 min.", "r²SCAN+rVV10 single point with band energies (12 atoms, 80 k-points, bands at 2 k-points): 31 s on 4 vCPUs (AMD EPYC).", "BoltzTraP2, band interpolation and Boltzmann transport (12 atoms, 5 bands, 573 irreducible k-points): 10 s on 4 vCPUs (Intel Xeon).", "Together these used 33 vCPU-minutes."]}}